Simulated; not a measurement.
{"material": "amorphous SiO₂/largely crystalline HfO₂ with an oxide layer of 75% Lu and 25% V", "family": "dipole layers between amorphous silica and largely crystalline hafnia", "design": {"dopant": "Lu", "codopant": "V", "share": 25}, "added_cations_1e14_per_cm2": {"Lu": 5.44, "V": 1.81}, "method": "Learned potentials made this structure. NEP89 quenched the two films, and PET-MAD relaxed them, and then, with every mass set to 25 u, melted the middle of the stack at 5000 K, held it at 3200 K for 4.5 ps, cooled it to 1400 K in 9 ps and then to 100 K, and relaxed it. r²SCAN at 500 eV (PAW, Γ point, dipole correction) then relaxed it for up to 12 steps, towards 0.12 eV/Å. Atoms tagged 0 stayed where the potentials put them, and those tagged 2 moved as one body. The undoped stacks' and crystalline oxides' values were calculated beforehand in the DFT code, with the same PAW files. A threshold shift is the vacuum step of a blank, which is the same stack with a layer of HfO₂, less this stack's.", "check_against_measurements": "This method missed its check: for six elements, differences between mean shifts were 0.32 V off, where 0.25 was allowed and predicting no change gives 0.44. That supports a large change's direction, and not its size. The other quantities are unchecked. No measured shift was compared for Lu. No measured shift was compared for V.", "limits": "There is no silicon channel, gate metal or fixed charge, and the layer was put at the interface by hand. The potentials have no explicit long-range electrostatics. PET-MAD's energies favour large dipoles more than r²SCAN's do, so it probably exaggerates differences between layers. The slab's free faces can set its gap. The melt's height is fixed by an assumed volume for each oxide, which the added thickness mostly repeats.", "note": "This is one small glass. Its step scatters from glass to glass by 0.6 to 1.2 V, depending on the layer, so only the mean of many is a prediction. A state's shares are as the DFT code divides it among the atoms, and another division would give other shares.", "zero_of_the_shifts": "The blank only adds HfO₂ to HfO₂, which should shift nothing, yet its vacuum step lies 0.26 ± 0.05 V from that of the stack with no layer, for an unknown cause. So the zero of these shifts is unsure by about that much, and those from the blank were mostly more negative than the measured ones. This layer's mean shift is negative from the blank and positive from the stack with no layer, so the calculation doesn't show which way it moves a threshold.", "threshold_shift_of_all_cells_V": {"mean": -0.107, "standard_error": 0.081, "cells": 127, "mean_from_the_stack_with_no_layer": 0.166}, "r2SCAN": {"vacuum_step_hafnia_less_silica_eV": -1.605, "slab_gap_eV": 2.203, "highest_filled_state_shares": {"Si": 0.0, "O": 0.92, "Hf": 0.04, "Lu": 0.04, "V": 0.0}, "lowest_empty_state_shares": {"Si": 0.0, "O": 0.25, "Hf": 0.01, "Lu": 0.02, "V": 0.72}, "threshold_shift_V": -0.261, "largest_force_left_eV_per_angstrom": 0.112, "dopants": {"Lu": {"effective_coordination_number": 5.01, "oxygen_bond_angstrom": 2.189, "share_of_its_oxygens_on_Si": 0.58, "share_of_its_oxygens_on_Hf": 0.35}, "V": {"effective_coordination_number": 4.02, "oxygen_bond_angstrom": 1.735, "share_of_its_oxygens_on_Si": 0.11, "share_of_its_oxygens_on_Hf": 0.56}}, "Si_O_Si_bridges": 42, "oxygens_on_one_Si": 12, "O_O_bonds": 0}, "structure_from_the_learned_potentials": {"cell_angstrom": [10.5, 10.5, 29.0], "elements": "Si O O O O Si O Si O O O O O O O O Si O O O O Si Si O Si Si Si Si O O O O O O O O O Si O O O Si Si O O O Si O Si Si Si Si O O Si O O O O O O O Si Si O O Si Si O Si O O O O O O O Hf O O O O O O Hf Hf Hf Hf Hf Hf Hf O O Hf Hf Hf Hf Hf Hf Hf Hf Hf Hf O O O O O Hf O O O Hf O O Hf O O O O O O O O O O O O O Hf O O Hf O O O O O Hf O O O O O O O Lu Lu Lu V O V O Lu O Lu Lu O O O O O O O O O", "tags": "0000011001100101111111111000100010000001101111100111010010010100111111102211121211121211122221211111122122122111212211122212221222112222111221121111111111111111111111", "positions_angstrom": [[9.438, 1.567, 7.218], [3.667, 6.087, 7.377], [10.252, 8.343, 5.597], [7.912, 2.169, 7.371], [0.241, 3.894, 8.499], [10.251, 7.886, 12.21], [5.474, 1.917, 16.466], [0.986, 3.529, 7.126], [6.335, 0.138, 7.132], [6.378, 9.074, 13.62], [6.171, 0.056, 10.968], [3.45, 8.221, 8.901], [4.907, 9.695, 5.24], [0.756, 1.894, 11.031], [9.073, 8.654, 8.097], [9.686, 6.465, 12.755], [10.122, 4.919, 12.515], [7.021, 2.425, 11.345], [0.159, 4.931, 10.948], [3.825, 4.64, 11.989], [1.274, 8.073, 12.746], [6.356, 6.647, 10.608], [9.552, 0.986, 14.907], [10.182, 7.968, 10.578], [9.899, 4.801, 9.509], [6.342, 1.71, 7.488], [2.511, 9.424, 8.31], [1.383, 8.343, 5.801], [9.15, 8.878, 12.885], [2.467, 2.821, 7.248], [5.47, 8.047, 7.181], [5.261, 2.635, 6.671], [9.068, 4.802, 16.198], [9.355, 0.16, 6.437], [1.267, 4.969, 6.452], [10.402, 2.577, 6.362], [9.43, 6.233, 8.837], [3.481, 10.419, 5.652], [10.253, 1.352, 8.612], [1.638, 10.262, 9.432], [5.405, 6.481, 9.329], [2.72, 5.62, 6.131], [3.858, 3.095, 12.4], [8.491, 4.016, 9.796], [5.856, 1.898, 9.025], [5.572, 7.262, 11.901], [1.212, 1.572, 12.567], [7.583, 8.795, 5.852], [6.082, 9.27, 6.317], [5.778, 1.549, 10.594], [5.074, 8.38, 13.026], [9.09, 7.689, 9.41], [2.229, 6.995, 5.367], [1.6, 0.033, 12.393], [9.071, 9.065, 6.508], [2.196, 9.582, 5.082], [6.675, 5.157, 11.299], [1.453, 8.596, 7.407], [3.56, 4.339, 5.464], [7.634, 7.56, 10.197], [3.37, 10.364, 7.293], [9.55, 0.024, 10.68], [4.518, 7.212, 8.19], [3.714, 2.834, 6.151], [0.134, 1.678, 13.836], [8.731, 4.017, 12.457], [2.284, 9.302, 13.159], [7.732, 3.875, 11.201], [4.847, 3.161, 13.728], [0.325, 0.677, 9.959], [4.398, 2.098, 11.231], [3.457, 1.497, 5.221], [0.345, 9.782, 21.891], [3.849, 2.008, 22.1], [9.136, 3.375, 20.209], [9.407, 2.061, 16.11], [7.5, 0.789, 18.151], [7.348, 0.536, 23.48], [3.024, 0.376, 17.87], [7.344, 9.782, 21.893], [4.081, 5.183, 15.489], [3.892, 3.168, 18.248], [0.356, 0.826, 18.118], [5.596, 6.943, 23.911], [3.877, 4.628, 19.753], [3.847, 0.534, 23.479], [5.838, 2.095, 18.323], [7.33, 9.99, 19.743], [2.16, 7.239, 18.637], [2.096, 8.373, 22.376], [9.096, 3.126, 22.396], [9.094, 4.5, 23.865], [2.097, 1.686, 23.915], [9.243, 7.456, 18.491], [5.596, 8.373, 22.376], [0.372, 10.069, 19.815], [9.129, 2.032, 18.463], [2.038, 2.101, 18.44], [5.561, 7.365, 18.646], [0.335, 4.747, 19.752], [3.704, 10.044, 19.741], [7.345, 5.792, 23.49], [3.845, 5.793, 23.49], [5.656, 5.869, 19.997], [9.095, 6.942, 23.911], [5.594, 9.747, 23.843], [0.403, 6.178, 18.227], [2.094, 4.5, 23.865], [5.597, 3.125, 22.396], [2.408, 9.607, 14.711], [0.499, 4.412, 13.73], [2.047, 0.737, 20.13], [0.346, 5.792, 23.489], [0.302, 3.422, 18.177], [3.844, 4.533, 21.911], [0.347, 0.536, 23.479], [9.201, 8.637, 20.17], [2.006, 2.485, 16.312], [2.078, 3.381, 20.156], [0.345, 4.534, 21.909], [5.596, 4.501, 23.864], [7.346, 4.534, 21.91], [5.314, 7.53, 16.515], [0.346, 2.011, 22.1], [9.099, 9.745, 23.844], [2.095, 6.942, 23.909], [7.364, 8.469, 18.396], [3.846, 7.256, 22.094], [0.345, 7.256, 22.092], [9.096, 8.372, 22.376], [5.458, 0.58, 19.647], [5.63, 3.361, 20.205], [2.098, 3.125, 22.396], [9.097, 1.685, 23.918], [7.346, 7.256, 22.093], [7.348, 2.01, 22.101], [3.85, 8.495, 18.499], [2.014, 8.618, 20.234], [7.348, 4.685, 19.78], [5.599, 1.685, 23.918], [2.097, 9.747, 23.844], [7.461, 3.334, 18.278], [9.128, 0.67, 20.017], [3.841, 9.781, 21.891], [2.476, 2.47, 13.016], [8.71, 7.45, 16.303], [3.972, 3.001, 15.728], [1.518, 9.884, 16.55], [5.237, 5.31, 13.381], [7.856, 5.902, 16.209], [0.469, 8.7, 18.168], [3.953, 6.874, 15.821], [10.04, 10.053, 15.521], [8.215, 8.949, 14.767], [3.848, 6.006, 18.2], [0.313, 3.605, 15.668], [7.978, 0.045, 12.006], [3.785, 9.167, 12.497], [7.142, 5.922, 17.855], [8.201, 0.59, 14.115], [5.644, 8.643, 20.277], [2.468, 7.486, 16.445], [6.934, 5.81, 14.806], [9.0, 5.926, 19.82], [4.366, 7.283, 14.086], [2.129, 5.842, 20.077]]}, "structure_after_r2SCAN": {"cell_angstrom": [10.5, 10.5, 29.0], "elements": "Si O O O O Si O Si O O O O O O O O Si O O O O Si Si O Si Si Si Si O O O O O O O O O Si O O O Si Si O O O Si O Si Si Si Si O O Si O O O O O O O Si Si O O Si Si O Si O O O O O O O Hf O O O O O O Hf Hf Hf Hf Hf Hf Hf O O Hf Hf Hf Hf Hf Hf Hf Hf Hf Hf O O O O O Hf O O O Hf O O Hf O O O O O O O O O O O O O Hf O O Hf O O O O O Hf O O O O O O O Lu Lu Lu V O V O Lu O Lu Lu O O O O O O O O O", "tags": "0000011001100101111111111000100010000001101111100111010010010100111111102211121211121211122221211111122122122111212211122212221222112222111221121111111111111111111111", "positions_angstrom": [[9.438, 1.567, 7.218], [3.667, 6.087, 7.377], [10.252, 8.343, 5.597], [7.912, 2.169, 7.371], [0.241, 3.894, 8.499], [10.199, 7.901, 12.217], [5.738, 1.766, 16.106], [0.986, 3.529, 7.126], [6.335, 0.138, 7.132], [6.347, 9.155, 13.5], [6.2, 0.033, 10.843], [3.45, 8.221, 8.901], [4.907, 9.695, 5.24], [0.884, 1.983, 10.925], [9.073, 8.654, 8.097], [9.695, 6.447, 12.721], [10.197, 4.936, 12.422], [7.031, 2.411, 11.317], [0.206, 4.984, 10.87], [3.85, 4.628, 11.825], [1.232, 8.125, 12.708], [6.4, 6.615, 10.539], [9.641, 1.019, 14.73], [10.143, 8.014, 10.585], [9.905, 4.808, 9.477], [6.342, 1.71, 7.488], [2.511, 9.424, 8.31], [1.383, 8.343, 5.801], [9.069, 8.848, 12.904], [2.467, 2.821, 7.248], [5.47, 8.047, 7.181], [5.261, 2.635, 6.671], [9.351, 4.763, 15.822], [9.355, 0.16, 6.437], [1.267, 4.969, 6.452], [10.402, 2.577, 6.362], [9.43, 6.233, 8.837], [3.481, 10.419, 5.652], [10.253, 1.352, 8.612], [1.657, 10.274, 9.418], [5.414, 6.442, 9.295], [2.72, 5.62, 6.131], [3.931, 3.092, 12.221], [8.529, 3.977, 9.764], [5.879, 1.953, 8.999], [5.656, 7.23, 11.839], [1.332, 1.602, 12.436], [7.583, 8.795, 5.852], [6.082, 9.27, 6.317], [5.807, 1.534, 10.533], [5.092, 8.354, 12.919], [9.1, 7.691, 9.394], [2.229, 6.995, 5.367], [1.69, 0.065, 12.214], [9.071, 9.065, 6.508], [2.196, 9.582, 5.082], [6.748, 5.136, 11.234], [1.453, 8.596, 7.407], [3.56, 4.339, 5.464], [7.635, 7.569, 10.143], [3.37, 10.364, 7.293], [9.635, 0.113, 10.758], [4.518, 7.212, 8.19], [3.714, 2.834, 6.151], [0.237, 1.719, 13.688], [8.833, 3.983, 12.398], [2.342, 9.299, 12.954], [7.791, 3.835, 11.175], [5.046, 3.122, 13.437], [0.38, 0.718, 9.945], [4.378, 2.033, 11.086], [3.457, 1.497, 5.221], [0.665, 9.756, 21.494], [4.169, 1.982, 21.702], [9.45, 3.372, 19.816], [9.589, 2.106, 15.93], [7.808, 0.793, 17.78], [7.668, 0.51, 23.082], [3.324, 0.339, 17.562], [7.664, 9.756, 21.495], [4.24, 5.034, 15.229], [4.174, 3.166, 17.831], [0.639, 0.849, 17.82], [5.916, 6.917, 23.513], [4.202, 4.618, 19.34], [4.167, 0.508, 23.081], [6.141, 2.062, 17.936], [7.649, 9.978, 19.358], [2.444, 7.272, 18.242], [2.416, 8.347, 21.978], [9.416, 3.1, 21.998], [9.414, 4.474, 23.467], [2.417, 1.66, 23.518], [9.526, 7.409, 18.091], [5.916, 8.347, 21.978], [0.65, 10.048, 19.45], [9.41, 2.04, 18.122], [2.338, 2.077, 18.138], [5.921, 7.383, 18.244], [0.651, 4.758, 19.372], [4.008, 10.03, 19.364], [7.665, 5.767, 23.092], [4.165, 5.767, 23.092], [5.933, 5.849, 19.567], [9.415, 6.916, 23.513], [5.914, 9.721, 23.445], [0.7, 6.176, 17.861], [2.414, 4.474, 23.467], [5.917, 3.099, 21.999], [2.604, 9.686, 14.465], [0.715, 4.448, 13.524], [2.342, 0.724, 19.795], [0.666, 5.766, 23.091], [0.643, 3.439, 17.81], [4.164, 4.507, 21.513], [0.667, 0.51, 23.081], [9.48, 8.608, 19.77], [2.222, 2.233, 15.997], [2.407, 3.377, 19.796], [0.665, 4.508, 21.511], [5.916, 4.475, 23.466], [7.666, 4.509, 21.512], [5.685, 7.494, 16.165], [0.666, 1.985, 21.702], [9.419, 9.719, 23.446], [2.415, 6.916, 23.511], [7.683, 8.539, 17.916], [4.166, 7.23, 21.696], [0.665, 7.23, 21.694], [9.416, 8.346, 21.978], [5.762, 0.56, 19.266], [5.926, 3.345, 19.807], [2.418, 3.099, 21.998], [9.417, 1.659, 23.52], [7.666, 7.23, 21.695], [7.668, 1.985, 21.704], [4.183, 8.452, 18.171], [2.304, 8.61, 19.842], [7.657, 4.681, 19.39], [5.919, 1.659, 23.52], [2.417, 9.722, 23.446], [7.736, 3.34, 17.888], [9.412, 0.653, 19.67], [4.161, 9.755, 21.493], [2.605, 2.457, 12.964], [8.998, 7.402, 15.908], [4.183, 2.81, 15.381], [1.692, 10.033, 16.24], [5.298, 5.316, 13.202], [8.143, 5.858, 15.835], [0.747, 8.698, 17.793], [4.214, 6.709, 15.749], [10.122, 10.097, 15.341], [8.102, 9.073, 14.8], [4.17, 6.01, 17.685], [0.6, 3.535, 15.392], [7.965, 0.017, 11.956], [3.8, 9.039, 12.258], [7.554, 5.952, 17.553], [8.239, 0.687, 14.016], [6.027, 8.616, 19.885], [2.726, 7.467, 16.125], [7.108, 5.681, 14.528], [9.323, 5.913, 19.474], [4.455, 7.24, 13.977], [2.493, 5.831, 19.637]]}, "run_times": ["melt and quench of 2 cells with the learned potential PET-MAD, 64 runs (166 atoms): 2,154 to 5,784 s each on 4 vCPUs (AMD EPYC, Intel Xeon).", "r²SCAN relaxation, 128 runs (166 atoms): 105 to 1,331 s each on 16 vCPUs (AMD EPYC, Intel Xeon).", "HSE06 single point, 4 runs (166 atoms): 448 to 877 s each on 16 vCPUs (AMD EPYC, Intel Xeon)."]}